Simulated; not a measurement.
{"formula": "TaWMo2", "space_group": "P4/mmm", "property": "Bader charges", "method": {"name": "r²SCAN, with Bader's analysis of the density", "program": "our DFT code", "known_error": "In our tests on over 100 crystals, our DFT code's and VASP's mean charges of an element differed by 0.01 e in the median, and by about 0.3 e at most, in perchlorates, where our DFT code's match a calculation with all the electrons."}, "notes": ["A Bader charge is not an oxidation state: in a salt it's usually smaller, and in an alloy it also counts how the atoms share the space.", "Our own script averages the atoms' charges, and gives any maximum of the density on a bond between two like atoms of a non-metal or metalloid to those atoms.", "Electrons between the atoms, as in an electride, count as an atom's unless the density has a maximum there.", "The values leave out spin–orbit coupling."], "values": {"mean_charges_e": {"Ta": 0.61, "W": -0.1, "Mo": -0.26}, "mean_basin_volumes_Å3": {"Ta": 15.1, "W": 16.9, "Mo": 16.4}}, "structure": {"cell": {"a": 3.186, "c": 6.38}, "sites": [["Ta", "1a", 0, 0, 0], ["W", "1b", 0, 0, 0.5], ["Mo", "2h", 0.5, 0.5, 0.2552]], "relaxed_in": "r²SCAN", "starting_structure": "a calculated one from the Open Quantum Materials Database"}, "ground_state": {"method": "r²SCAN", "program": "our DFT code", "energy_above_hull_meV_per_atom": 4, "magnetic_order": "none"}, "run_times": {"this_property": ["Our DFT code, r²SCAN single point with Bader charges (4 atoms, 3,150 k-points): 24 s on 4 vCPUs (AMD EPYC)."]}}